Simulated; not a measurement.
{"formula": "Ta4Ga2C", "space_group": "Pbam", "property": "relaxed structure and formation energy", "method": {"name": "r²SCAN", "program": "dft", "known_error": "On alloys and other crystals with few anions or none in our tests, it missed measured formation enthalpies by 0.05 eV per atom and volumes by 1.5% on average. Its competing phases and elements may have used any of our builds. Put on one zero, their energies agreed within 0.13 meV per atom in nine of ten, but about one magnetic run in fifty ended in another state."}, "notes": ["A learned potential took the relaxation's first steps, and DFT finished it. No distortion of lower symmetry was looked for, except any that an order of spins or orbitals brings, so the crystal may be unstable against one.", "The values with spin–orbit coupling rest on a further run, with no atom moved. All the others leave it out.", "The hull is built from a list of measured and predicted phases of these elements, in the same method. Most of those were relaxed by a learned potential and then loosely by DFT, which in a few left the potential's cell as it was.", "In our tests the cohesive energies of 22 transition metals missed by 0.4 eV per atom on average, and a compound carries its elements' errors in proportion.", "The states at the Fermi level are averaged over about 0.1 eV.", "A label such as Ta1 counts that element's sites, in the structure's order.", "The formation energy is relative to bcc Ta, α-Ga and graphite.", "Our list of phases has no other structure of this formula, so none was compared."], "structure": {"cell": {"a": 7.219, "b": 9.908, "c": 3.076}, "sites": [["Ta", "4g", 0.18, 0.0786, 0], ["Ta", "4h", 0.139, 0.8031, 0.5], ["Ga", "4g", 0.0616, 0.3715, 0], ["C", "2b", 0, 0, 0.5]], "relaxed_in": "r²SCAN", "before_relaxation": {"source": "a calculated one from the Alexandria database", "space_group": "Pbam", "cell": {"a": 7.286, "b": 9.979, "c": 3.086}, "sites": [["Ta", "4g", 0.1795, 0.0782, 0], ["Ta", "4h", 0.1389, 0.8042, 0.5], ["Ga", "4g", 0.0607, 0.3716, 0], ["C", "2b", 0, 0, 0.5]]}}, "values": {"formation_energy_eV_per_atom": -0.384, "energy_above_hull_meV_per_atom": 120, "cohesive_energy_eV_per_atom": 6.83, "band_gap_eV": 0.0, "states_at_fermi_level_per_eV_per_atom": 0.37, "unenhanced_sommerfeld_coefficient_mJ_per_K2_per_mol_of_atoms": 0.88, "density_g_per_cm3": 13.21, "volume_Å3_per_atom": 15.72, "magnetic_order": "none", "formation_energy_with_spin_orbit_eV_per_atom": -0.392, "band_gap_with_spin_orbit_eV": 0.0, "states_at_fermi_level_with_spin_orbit_per_eV_per_atom": 0.4, "dimensions_of_bonding": 3, "is_polar": false, "nearest_neighbours_Å": {"Ta–C": 2.16, "Ga–Ga": 2.7}, "neighbours": {"Ta1": "2 C at 2.16 Å (91° apart), 3 Ga (1 at 2.77, 1 at 2.80 and 1 at 3.03 Å) and 9 Ta at 3.00 to 3.15 Å", "Ta2": "1 C at 2.19 Å, 4 Ga (2 at 2.73 and 2 at 2.74 Å) and 8 Ta at 3.00 to 3.15 Å", "Ga": "3 Ga (1 at 2.70 and 2 at 3.08 Å) and 7 Ta at 2.73 to 3.03 Å", "C": "6 Ta (4 at 2.16 and 2 at 2.19 Å) [CTa₆ octahedron]"}, "lowest_mixture_of_other_formulas": [{"formula": "Ta5Ga3C", "space_group": "P6_3/mcm", "share_of_atoms": 0.857, "formation_energy_eV_per_atom": -0.471, "structure_is_from": "our own calculations"}, {"formula": "Ta2C", "space_group": "P-3m1", "share_of_atoms": 0.143, "formation_energy_eV_per_atom": -0.698, "structure_is_from": "the Materials Project"}], "energy_above_that_mixture_meV_per_atom": 120}, "notes_on_the_results": {"notes": ["No lower state came from starting with parallel spins."]}, "run_times": {"relaxation_and_ground_state": ["The learned potential PET-MAD, first guess at the structure, which DFT may not use (14 atoms): 11 s on 4 vCPUs (Intel Xeon).", "r²SCAN single point, 5 runs (14 atoms): from 7 s (144 k-points, light settings) to 51 s (384 k-points) on 4 vCPUs, summing to 2.0 min.", "r²SCAN relaxation (14 atoms, 168 k-points, 7 steps): 34 s on 4 vCPUs (Intel Xeon 6975P-C).", "r²SCAN relaxation (14 atoms, 384 k-points, 4 steps): 3 s on one H100 GPU.", "r²SCAN single point with band energies (14 atoms, 216 k-points, bands at 207 k-points): 57 s on 4 vCPUs (Intel Xeon 6975P-C).", "r²SCAN single point with density of states (14 atoms, 108 k-points, 864-point k-mesh for the density of states): 74 s on 4 vCPUs (Intel Xeon Platinum 8259CL).", "r²SCAN+SOC single point with density of states (14 atoms, 108 k-points, 864-point k-mesh for the density of states): 31 s on 16 vCPUs (AMD EPYC).", "Together these used 28 vCPU-minutes and 3 s of an H100."]}}